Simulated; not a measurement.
{"formula": "Y4Al2O9", "space_group": "P2_1/c", "property": "point defect", "of": {"defect": "Mg on Al's site", "site": ["Al", "4e", 0.0883, 0.6801, 0.3842]}, "method": {"name": "r²SCAN supercell at one k-point, searched from several starting structures in PBEsol, corrected for its size, and set against HSE06's band edges", "program": "VASP 6.6.1, with our DFT code for the band edges and the permittivity, and pydefect 0.10.1 for the correction", "known_error": "Twenty-four acceptors' levels were 0.26 eV from measured ones on average, and mostly too deep, and localised holes were up to 0.8 eV too deep; formation energies were 0.5 eV off for Schottky and Frenkel pairs, nearly all in halides, and a like calculation of neutral oxygen vacancies was 0.8 eV off."}, "notes": ["The remaining notes are on the crystal's structure and ground state.", "The gap in r²SCAN is typically 20 to 30% too narrow, by our tests."], "caution": "Some of these results are doubtful; see the notes after them.", "structure": {"cell": {"a": 7.347, "b": 10.415, "c": 11.135, "beta": 108.35}, "sites": [["Y", "4e", 0.0852, 0.117, 0.4117], ["Y", "4e", 0.2321, 0.6118, 0.7131], ["Y", "4e", 0.2764, 0.0941, 0.8051], ["Y", "4e", 0.4092, 0.6326, 0.0587], ["Al", "4e", 0.0883, 0.6801, 0.3842], ["Al", "4e", 0.4551, 0.1748, 0.1243], ["O", "4e", 0.0258, 0.5244, 0.3293], ["O", "4e", 0.0332, 0.2286, 0.7477], ["O", "4e", 0.1134, 0.7366, 0.5366], ["O", "4e", 0.1891, 0.0033, 0.6064], ["O", "4e", 0.3185, 0.7228, 0.3824], ["O", "4e", 0.3218, 0.2366, 0.9779], ["O", "4e", 0.3334, 0.0002, 0.3911], ["O", "4e", 0.4329, 0.0104, 0.1414], ["O", "4e", 0.4759, 0.2418, 0.7659]], "relaxed_in": "r²SCAN", "starting_structure": "a calculated one from the Materials Project"}, "values": {"host_band_gap_eV": 6.13, "stable_charges": [1, 0, -1], "transition_levels": [{"charges": "+1/0", "above_valence_band_eV": null, "below_conduction_band_eV": null}, {"charges": "0/-1", "above_valence_band_eV": 1.55, "below_conduction_band_eV": 4.58, "kind": "hole localised at the defect"}], "formation_energy_with_fermi_level_at_valence_band_top_eV": {"+1": 1.28, "0": 1.85, "-1": 3.4}, "formation_energy_with_fermi_level_in_mid_gap_eV": 0.34, "growth_for_these_energies": {"favours_the_defect": "most", "chemical_potentials_from_elements_at_0_K_eV": {"Mg": -4.85, "Al": -6.86}, "in_equilibrium_with": ["the phases into which the crystal would decompose, in its place", "O₂ gas at 1000 K and 1 bar", "solid Y₂O₃ from the Materials Project", "solid MgO from the Materials Project"]}, "unpaired_electrons": {"+1": 0, "0": 1, "-1": 0}, "capture_of_a_carrier": {"charge_before": 0, "captures": "electron", "zero_phonon_line_eV": 4.58, "relaxation_energy_eV": 1.47, "mean_phonon_energy_meV": 60, "huang_rhys_factor": 24.6, "classical_barrier_to_nonradiative_capture_eV": 1.65, "emission_peak_if_radiative_eV": 3.11, "emission_width_at_300_K_eV": 0.77}}, "ground_state": {"method": "r²SCAN", "program": "our DFT code", "energy_above_hull_meV_per_atom": 22, "magnetic_order": "none"}, "notes_on_the_results": {"notes": ["Charges from +3 to −1 were calculated, in a supercell of 120 atoms whose images lie 11.2 Å apart. There, at one mean-value k-point, away from Γ, VASP relaxed 14 defect structures with PBEsol, and then, with r²SCAN, the best at each charge that the defect held. A relaxation stops, often at its first step in the second functional, once it is predicted to gain under 4 meV more in the first or 8 meV in the second, and that gain is counted. One that runs out of steps may have up to 50 meV left. The size correction (after Kumagai and Oba) uses a static permittivity of 12.4 to 14.3 by axis. Of two sites it is on the one that is lowest at a charge of −1, by 0.19 eV in PBEsol. Its other charges were started only there, and on another site its levels may differ.", "Aligned by the mean electrostatic potential, HSE06's valence-band top lies 0.77 eV below r²SCAN's, and its conduction-band bottom 0.21 eV above r²SCAN's, whose gap is 5.14 eV with the supercell's settings. Unless it is said below, a deep level stays put while those edges move, so its depth changes by that edge's shift.", "The level (+1/0) isn't settled, since if the localised hole comes out too deep, it comes out too near the valence band. The crossing (+1/−1) doesn't depend on that, and lies 1.06 eV above the valence-band top. At the level (0/−1) the hole is localised on a pair of O that were 2.64 Å apart. Its energy is taken from the orbital that it empties, in the distorted cell with that orbital filled, since r²SCAN would spread it out, and moves with the valence-band top from r²SCAN to HSE06.", "At a charge of −1, it has 4 O at 1.90 Å, where Al had 4 O at 1.75 Å. At a charge of +1, it has 4 O at 1.84 to 1.93 Å, where Al had 4 O at 1.75 Å, and lies 0.5 Å off the site, and one O atom has moved 1.2 Å off its site. At a charge of 0 the defect has the localised hole. It is shared by two O, which close from 2.64 to 2.34 Å and hold 53% and 25% of its orbital.", "These energies put the crystal 22 meV per atom above its competing phases of other formulas, which is within the functional's error, so it is taken as level with them, which narrows the chemical potentials' range or fixes them.", "At a charge of 0 the defect can capture an electron from the conduction-band bottom, which frees 4.58 eV. The atoms then move, by 2.9 amu^½ Å in mass-weighted distance, and give 1.47 eV to phonons, so the emission peaks at 3.11 eV. Of that relaxation, 0.35 eV is the correction for the cell's size, mostly for the ions' polarisation beyond it. The motion and its forces are only those within the cell. By the forces that set off that motion, the phonons' mean energy is 60 meV, and so the Huang–Rhys factor is 25. That makes the band 0.70 eV wide at half its height in the cold, and 0.77 eV at 300 K. The two states' parabolas cross 1.6 eV up, which is the classical barrier to capture without light. Any error in HSE06's gap passes into these energies. Stiff modes rule the phonons' mean energy, so the Huang–Rhys factor is a lower bound. The electron is taken from its band's edge, though by this method it first traps itself in this crystal, by perhaps 0.42 eV, which would lower the zero-phonon line by as much. In our tests in GaN, this method's emission peaks were 0.15 to 0.9 eV too low.", "By this method a hole also traps itself in the perfect crystal, by 0.97 eV, so no more than the rest of its depth binds it to the defect.", "These numbers aren't settled, and are only for information. Counted from the valence-band top, the runs put the level (+1/0) at 0.57 eV.", "O₂ is taken as no richer than at 1000 K and 1 bar, and all else is at 0 K. With the Fermi level less than 2.73 eV below the conduction-band bottom its energy is below zero, so it would form until it had pushed the Fermi level back.", "The charge 0 may not be stable, since its hole moves with a band edge that may lie far beyond HSE06's. This Mg has no valence electron left to give once the defect's charge is −1, so at +1 the further holes are on the host's atoms, some of which may have formed a new bond. Only the nearest neighbours are listed, so longer bonds may be left out. HSE06 often makes so wide a gap too narrow, by a few tenths of an eV or, in the widest, by over 2 eV, so levels may lie further from one edge or both than is given, and one just inside the true gap may be missed. The edges' error also passes into the formation energies of charged states, and of those with a shallow or localised carrier.", "Another form of this crystal is 2 meV per atom lower, so this one may be unstable to a distortion that this supercell can't hold."]}, "run_times": {"this_property": ["Our DFT code, r²SCAN single point (60 atoms, 12 k-points): 17 s on 16 vCPUs (AMD EPYC).", "Our DFT code, HSE06 single point with band energies (60 atoms, 6 k-points, bands at 1 k-point): 2.3 min on 32 vCPUs (AMD EPYC).", "Our DFT code, r²SCAN single point with band energies (60 atoms, 36 k-points, bands at 4 k-points): 21 s on 16 vCPUs (AMD EPYC).", "Our DFT code, r²SCAN DFPT Γ-point phonons, permittivity and Born charges with their ground state (60 atoms, 12 k-points, further k-points of its own for the field's response): 6.9 min on 16 vCPUs (AMD EPYC).", "pydefect, finite-size charge corrections, 23 runs: 2 to 5 s each on 4 vCPUs, summing to 64 s.", "Its runs, timed or not, include those on the perfect crystal, and any on an element, but not those behind its hull of competing phases."]}}